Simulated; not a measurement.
{"property": "capture of carriers at a defect's level", "host": "diamond", "formula": "C", "space_group": "Fd-3m", "defect": "S on a site of C next to an interstitial C", "symbol": "S_C–C_i", "level": "(+2/+1)", "series": ["Capture at the levels of S_C–C_i in diamond", "Capture at the (+2/+1) level of S_C in diamond, alone and with a neighbouring defect", "Capture at the (+2/+1) level of C_i in diamond, alone and with a neighbouring defect"], "method": "Every value is calculated by DFT, and not measured, in our plane-wave PAW DFT code. Each is under its method's name: the screened hybrid HSE06; DD-r²SCAN, which is r²SCAN with a share of 1/ε∞ = 0.173 of unscreened exact exchange; the middle-range hybrid HISS; or plain r²SCAN, whose gap is too narrow. The cell has 216 sites, on r²SCAN's lattice, with a shifted 2×2×2 k-mesh and smooth cutoffs centred on 390 eV (HSE06, DD-r²SCAN, HISS and r²SCAN). Each charge's start came from a search of many sites, shapes and spins in r²SCAN and HSE06, on an earlier build, or from further HSE06 relaxations that bettered it. HSE06 relaxed those starts. To find two states that a downhill path joins, one charge's structure is then given the other charge and relaxed. Each method relaxed both states at those spins, and followed each along the line through the minima, with closed shells kept unpolarised. Lower electronic states were searched for at both minima's structures, and not at the other points. The points take a looser SCF tolerance than the default, which moved a test's energy by under 0.2 meV. Where the carrier leaves its orbital on the defect, the difference of the two curves is extended as a straight line. Levels have Kumagai and Oba's correction (Phys. Rev. B 89, 195205), and count from that method's own band edges. Cross-sections follow Alkauskas, Yan and Van de Walle (Phys. Rev. B 90, 075202), on each method's anharmonic curves. All take HSE06's electron–phonon coupling with the bands within 26 meV of the edge, uncorrected for the cell's charge, and a point charge's Sommerfeld factor at HSE06's harmonic mean mass. That analysis is by our own code. There is no spin–orbit coupling, dispersion term, vibrational entropy or narrowing of the gap by vibrations.", "lab_check": {"result": "This kind missed most of the marks that were set before it was compared with measurements. Only its levels passed. The figures are HSE06's, mostly for Si, Ge and GaN, and no gate oxide or silicon nitride was checked.", "levels": "Passed in HSE06 and DD-r²SCAN, and missed in the other two. 55 of 57 were found, and missed by 0.13 eV on average (10% of the gap), and by up to 0.67. DD-r²SCAN's missed by 0.13, HISS's by 0.18 and r²SCAN's by 0.28. Differences within a host missed by 0.14 eV, which is 90% of their mean size, though those over 0.2 eV had the right sign in 93% of pairs. The only three in oxides (Ga₂O₃ and ZnO) were all about 0.4 eV too shallow (34 to 71% of their depth). HSE06's gaps of GaN and AlN are 8% too narrow, and the other hybrids' 5 to 16% too wide. Oxides' gaps may be further off.", "relaxation_energies": "Missed. 20 were too large by 0.17 eV on average (53% of the measured mean), as an offset and not a factor, and the other hybrids' were larger still. In GaN about 0.07 eV of that comes from how the measured ones are defined. Changes within a host were good to 28%, and those over 0.1 eV had the right sign in 96% of pairs. Ten phonon energies were 37% too low, largely as they leave out the ions beyond the cell.", "light": "Missed. All 16 energies were too low, by 0.45 eV on average (17%; DD-r²SCAN's missed by 12% and HISS's by 11%) and by up to 1.3 in ZnO, though changes over 0.2 eV within a host all had the right sign. Ten widths in GaN were within 11% on average, but their order was unreliable.", "cross_sections": "Missed badly. 30 of 44 got a value. The 16 that release under three times their relaxation energy were off by a median factor of 10, and by up to 10⁵. The other 14 were off by a median factor of about 6,000, and by up to 10¹⁰ or more, nearly all too low, as were all 7 at attractive centres.", "barriers": "Missed. The cross-sections' own had a value for only 11, which missed by 0.02 eV on average, or as much as their size. Of the 16 classical barriers on the curves, 8 were under 0.1 eV, and the rest were 0.12 to 2.3 eV. So a high barrier or a small cross-section here doesn't show that the real capture is slow."}, "known_error": "A random sample, of 69 levels of 25 defects, was repeated in HSE06 in a cell about twice as large, at one k-point. In gaps over 2 eV the levels moved by 0.3% of the gap on average, the relaxation energies by 1.5% of their mean and the barriers by 5% of theirs. In narrower gaps those were 1.3%, 7% and 27%, the last mostly in a few cases. Cross-sections typically moved under twofold, but at worst by over 10⁵ (in Ge). By the later, fuller set of those repeats, about one in nine distances between the minima, and one in seven Huang–Rhys factors, moved by 10% or more. Searching 26 crossings in all coordinates changed their barriers by about 20% of their mean, and lowered 5 by over 0.1 eV. In a small cell, VASP's HSE06 repeated 172 sums of the two relaxation energies to 0.3% of their mean in the wider gaps, and to 0.5% in the narrower. In one more it ended in another electronic state, and was 55% higher. A barrier that rests on an extended curve is rough. Searching 61 defects again, with three times the random moves, found a lower state at 7 of their 183 stable charges (4%).", "definitions": "Q is the mass-weighted distance along the straight line from the higher charge's minimum (x = 0) to the lower's (x = 1). A charge's relaxation energy is its energy at the other's structure above its own minimum. Its phonon energy is from the cell's curvature along Q about that minimum, and its Huang–Rhys factor counts the phonons in its relaxation. A barrier on the curves is the least classical energy at which the two states meet, with the carrier at its band's edge. Tunnelling or a crossing off the line can make a real activation energy far lower, and a repulsive centre's field adds to it. Marcus's is (released − λ)²/4λ, for the mean relaxation energy λ, where the two are within twofold. A capture is inverted if it releases more than the final charge's relaxation energy. Light's energies are vertical ones, between the level and that band's edge. They're given where they lie in the gap and both charges keep the carrier on the defect, and don't show that it glows. A width is at half height, for a Gaussian. It takes one vibration along the line for all those in the cell, and so is narrower than they would give wherever soft and stiff ones both take part. A cross-section is for direct capture by many phonons alone, into one final structure, and is the coefficient over √(3kT/m), with the density-of-states mass. It leaves out capture through excited or hydrogen-like states, other vibrations, Auger capture and light, so a real one can be far larger. The carrier is taken to be in its band, though many oxides trap holes by themselves. A host's atom between the sites, with an empty site beside it, has sometimes just swung aside by about 1 Å, with its bonds whole. A small v is a vacancy.", "notes_with_values_in_HSE06_unless_they_name_another_method": ["Some of these results are doubtful; see the notes after them."], "band_gap_eV": {"HSE06": 5.29, "DD-r²SCAN": 5.59, "HISS": 6.02, "r²SCAN": 4.36}, "level_above_valence_band_eV": {"HSE06": 0.19, "DD-r²SCAN": 0.2, "HISS": 0.37, "r²SCAN": -0.29}, "distance_between_the_minima_u½Å": {"HSE06": 0.39, "DD-r²SCAN": 0.39, "HISS": 0.4, "r²SCAN": 0.38}, "longest_move_of_an_atom_Å": {"HSE06": 0.04, "DD-r²SCAN": 0.04, "HISS": 0.03, "r²SCAN": 0.04}, "states": [{"charge": 2, "net_spin_μB": 0, "structure_in_HSE06": "One S lies 0.30 Å from a 4-fold site of C, with 5 C at 1.72 to 1.91 Å. One C lies 0.71 Å from a 4-fold site of C, with 3 C at 1.32 to 1.47 Å and 1 S at 1.91 Å. Those two atoms are 1.91 Å apart. Of the host's other atoms, these have drawn apart: C–C from 1.54 to 2.19 Å and C–C from 1.54 to 2.19 Å.", "relaxation_energy_eV": {"HSE06": 0.13, "DD-r²SCAN": 0.14, "HISS": 0.14, "r²SCAN": 0.13}, "phonon_energy_meV": {"HSE06": 85, "DD-r²SCAN": 86, "HISS": 86, "r²SCAN": 86}, "Huang_Rhys_factor": {"HSE06": 1.6, "DD-r²SCAN": 1.6, "HISS": 1.6, "r²SCAN": 1.5}}, {"charge": 1, "net_spin_μB": 1, "structure_in_HSE06": "One S lies 0.33 Å from a 4-fold site of C, with 5 C at 1.72 to 1.90 Å. One C lies 0.70 Å from a 4-fold site of C, with 3 C at 1.33 to 1.45 Å and 1 S at 1.90 Å. Those two atoms are 1.90 Å apart. Of the host's other atoms, these have drawn apart: C–C from 1.54 to 2.22 Å and C–C from 1.54 to 2.22 Å.", "relaxation_energy_eV": {"HSE06": 0.14, "DD-r²SCAN": 0.14, "HISS": 0.15, "r²SCAN": 0.13}, "phonon_energy_meV": {"HSE06": 87, "DD-r²SCAN": 89, "HISS": 89, "r²SCAN": 89}, "Huang_Rhys_factor": {"HSE06": 1.6, "DD-r²SCAN": 1.6, "HISS": 1.7, "r²SCAN": 1.5}}], "electron_capture": {"reaction": "S_C–C_i(+2) + e⁻ → S_C–C_i(+1)", "centre": "attractive", "energy_released_eV": {"HSE06": 5.1, "DD-r²SCAN": 5.39, "HISS": 5.65, "r²SCAN": 4.65}, "barrier_on_the_curves_eV": {"HSE06": "over 2.5", "DD-r²SCAN": "over 2.5", "HISS": "over 2.5", "r²SCAN": "over 2.5"}, "Marcus's_barrier_eV": {"HSE06": "over 2.5", "DD-r²SCAN": "over 2.5", "HISS": "over 2.5", "r²SCAN": "over 2.5"}, "emitted_light_eV": {"HSE06": 4.96, "DD-r²SCAN": 5.24, "HISS": 5.5}, "its_width_at_0_K_eV": {"HSE06": 0.26, "DD-r²SCAN": 0.27, "HISS": 0.27}, "absorbed_light_that_frees_the_carrier_eV": {"HSE06": 5.24, "DD-r²SCAN": 5.53, "HISS": 5.79}, "doubts_on_the_cross_section": "In HSE06 the capture releases over three times its relaxation energy, where one vibration gives far too little, and other routes usually take over. An attractive centre often captures much faster through its hydrogen-like states.", "direct_multiphonon_cross_section_at_300_K_cm²": {"HSE06": "under 1e-24", "DD-r²SCAN": "under 1e-24", "HISS": "under 1e-24", "r²SCAN": "under 1e-24"}, "in_HSE06": {"coupling_eV_per_u½Å": 0.036, "coupling_taken_at": "S_C–C_i(+1)", "Sommerfeld_factor_at_300_K": 34.0}}, "hole_capture": {"reaction": "S_C–C_i(+1) + h⁺ → S_C–C_i(+2)", "centre": "repulsive", "energy_released_eV": {"HSE06": 0.19, "DD-r²SCAN": 0.2, "HISS": 0.37, "r²SCAN": -0.29}, "barrier_on_the_curves_eV": {"HSE06": 0.01, "DD-r²SCAN": 0.01}, "Marcus's_barrier_eV": {"HSE06": 0.01, "DD-r²SCAN": 0.01, "HISS": 0.09, "r²SCAN": 0.34}, "emitted_light_eV": {"HSE06": 0.06, "DD-r²SCAN": 0.06, "HISS": 0.23}, "absorbed_light_that_frees_the_carrier_eV": {"HSE06": 0.33, "DD-r²SCAN": 0.34, "HISS": 0.52}, "direct_multiphonon_cross_section_at_300_K_cm²": {"HSE06": 3.4e-19, "DD-r²SCAN": 3.4e-19, "HISS": 1.6e-19, "r²SCAN": 1e-24}, "its_range_among_the_hybrids_in_decades": 0.3, "in_HSE06": {"coupling_eV_per_u½Å": 0.028, "coupling_taken_at": "S_C–C_i(+2)", "Sommerfeld_factor_at_300_K": 0.00097, "coefficient_at_300_K_cm³_per_s": 5.2e-12, "cross_section_cm²": {"150 K": 4.3e-20, "450 K": 8.7e-19}, "its_activation_energy_near_300_K_eV": 0.07}}, "agreement_between_methods": {"the_level_lies": {"in the gap's lower half": "HSE06, DD-r²SCAN and HISS", "outside the gap": "r²SCAN"}, "the_lower_barrier_on_the_curves_is": {"the hole's": "HSE06, DD-r²SCAN, HISS and r²SCAN"}, "the_electron's_capture_is": {"inverted": "HSE06, DD-r²SCAN, HISS and r²SCAN"}, "the_hole's_capture_is": {"inverted": "HSE06, DD-r²SCAN and HISS", "not inverted": "r²SCAN"}, "range_of_λ_among_the_hybrids_as_percent_of_its_mean": 4}, "atoms_in_HSE06": {"orbital_that_takes_the_carrier": "By Löwdin's projections at x = 0.5 and one k-point, which can make like atoms differ, it has 62% on C2 (mostly p), and 3% on the half of the atoms that is furthest from the defect.", "bonds_and_near_distances_that_change_most_Å_from_+2_to_+1": ["C11–C10 1.545 → 1.516", "C12–C10 1.545 → 1.516", "C8–S1 1.859 → 1.882", "C1–C4 1.469 → 1.455", "C3–C9 1.516 → 1.503", "C3–C1 1.468 → 1.455"], "columns": "atom | place at x = 0, in Å from the defect's middle | move to x = 1, in Å | moments at x = 0 and 1, in μB", "nearest_atoms": ["C1 | 0.65 -0.27 0.65 | 0.02 0.00 0.02 | 0.00 0.05", "S1 | -0.65 0.27 -0.65 | 0.02 0.00 0.02 | 0.00 0.01", "C2 | 0.95 0.98 0.95 | 0.00 0.02 0.00 | 0.00 0.47", "C3 | 1.85 -0.75 -0.04 | -0.02 -0.02 0.00 | 0.00 0.04", "C4 | -0.04 -0.75 1.85 | 0.00 -0.02 -0.02 | 0.00 0.04", "C5 | -1.84 -0.68 0.15 | 0.00 0.00 0.00 | 0.00 0.00", "C6 | 0.15 -0.68 -1.84 | 0.00 0.00 0.00 | 0.00 0.00", "C7 | 0.09 1.67 0.09 | 0.00 0.01 0.00 | 0.00 0.05", "C8 | -1.76 1.26 -1.76 | 0.00 0.00 0.00 | 0.00 0.00", "C9 | 0.97 -1.59 -0.95 | 0.00 -0.01 0.00 | 0.00 0.01", "C10 | 1.88 1.38 1.88 | 0.01 0.04 0.01 | 0.00 0.05", "C11 | 2.76 2.20 0.91 | 0.01 0.00 0.03 | 0.00 0.04", "C12 | 0.91 2.20 2.76 | 0.03 0.00 0.01 | 0.00 0.04"]}, "curves_in_HSE06": {"columns": "x | Q in u½Å | the cell's energy in eV above its own minimum, of S_C–C_i(+2) | of S_C–C_i(+1). Brackets mark a point that the curve leaves out, as one charge's electrons are changing their state there or before it, and a dash one that wasn't obtained.", "points": ["-4.49 | -1.77 | 2.595 | 4.052", "-3.28 | -1.29 | 1.396 | 2.493", "-2.13 | -0.84 | 0.597 | 1.355", "-1.02 | -0.40 | 0.139 | 0.572", "0.00 | 0.00 | 0.000 | 0.141", "0.25 | 0.10 | 0.008 | 0.079", "0.50 | 0.20 | 0.033 | 0.035", "0.75 | 0.30 | 0.075 | 0.009", "1.00 | 0.39 | 0.134 | 0.000", "1.99 | 0.79 | 0.536 | 0.142", "3.04 | 1.20 | 1.255 | 0.603", "4.11 | 1.62 | 2.295 | 1.403", "5.21 | 2.05 | 3.721 | 2.603"]}, "host_crystal": {"primitive_cell_Å": ["0.0000 1.7799 -1.7799", "-1.7799 -1.7799 0.0000", "0.0000 1.7799 1.7799"], "supercell_matrix": [[-3, 0, 3], [-3, 0, -3], [-3, -6, -3]], "nearest_image_Å": 10.7, "means_over_directions_in_r²SCAN": {"optical_permittivity": 5.78, "static_permittivity": 5.78}, "masses_of_one_band_and_valley_in_HSE06": {"electron": {"density_of_states": 0.48, "harmonic_mean": 0.37}, "hole": {"density_of_states": 0.61, "harmonic_mean": 0.33}}}, "notes_on_the_results": {"notes_with_values_in_HSE06_unless_they_name_another_method": ["In r²SCAN the level lies outside the gap, so one of the two charges would give up its carrier to a band."]}, "run_times": ["HSE06 relaxation and search for lower electronic states in our DFT code, 3 runs (217 atoms): 20 to 23 s each on one H100.", "HSE06 in our DFT code: both charges' relaxations, the points of both curves, and the searches for lower electronic states (217 atoms): 153 s on one H100.", "HSE06 relaxation of the perfect supercell, and band edges in the primitive cell, in our DFT code (216 atoms): 9 s on one H200.", "HSE06 electron–phonon couplings with the band edges in our DFT code (217 atoms): 110 s on one H100.", "DD-r²SCAN in our DFT code: both charges' relaxations, the points of both curves, and the searches for lower electronic states (217 atoms): 169 s on one H100.", "DD-r²SCAN relaxation of the perfect supercell, and band edges in the primitive cell, in our DFT code (216 atoms): 15 s on one H200.", "HISS in our DFT code: both charges' relaxations, the points of both curves, and the searches for lower electronic states (217 atoms): 189 s on one H100.", "HISS relaxation of the perfect supercell, and band edges in the primitive cell, in our DFT code (216 atoms): 27 s on one H200.", "r²SCAN in our DFT code: both charges' relaxations, the points of both curves, and the searches for lower electronic states (217 atoms): 754 s on 32 vCPUs (Intel Xeon 6975P-C).", "r²SCAN relaxation of the perfect supercell, and band edges in the primitive cell, in our DFT code (216 atoms): 27 s on 32 vCPUs (Intel Xeon)."]}